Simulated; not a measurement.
{"formula": "ScCoSn", "space_group": "P-62m", "property": "electric field gradients and quadrupole couplings", "method": {"name": "r²SCAN", "program": "dft", "known_error": "In our tests on 74 crystals, none a known magnet or with a U, 83 quadrupole couplings lay typically 10% from the measured ones, but small ones can be far off, and in four salts with nearly degenerate d orbitals Fe's Mössbauer splittings were mostly 1.6 to 3 times too large."}, "notes": ["The gradients are for atoms at rest. Vzz is the tensor's principal value of largest size. A coupling is the size of eQVzz/h, for the isotope's tabulated quadrupole moment Q (Stone, IAEA, INDC(NDS)-0833, 2021). A site's number counts its element's sites in the structure's order.", "Spin–orbit coupling is left out, which can move the gradients at and beside Sn. In our tests it moved some heavy elements' by next to nothing, and Bi's in Bi₂Se₃ by over half.", "The remaining notes are on the crystal's structure and ground state.", "r²SCAN puts the magnetic metals Cr, Fe and Co too low in energy beside many of their compounds, so one that has been made can seem unstable, most of all where that element is among its competing phases.", "r²SCAN can give a metal moments that are too large, or that the real one lacks, and can choose the wrong order."], "caution": "Some of these results are doubtful; see the notes after them.", "values": {"sites": {"Sc": {"Vzz_1e21_V_per_m2": 1.21, "asymmetry": 0.32, "Vzz_axis": "at right angles to c (towards a neighbouring Co)", "isotope": "45Sc", "quadrupole_coupling_size_MHz": 6.46, "highest_NQR_line_MHz": 1.37}, "Co1": {"Vzz_1e21_V_per_m2": 14.3, "asymmetry": 0.16, "isotope": "59Co", "quadrupole_coupling_size_MHz": 145, "highest_NQR_line_MHz": 31.0}, "Co2": {"Vzz_1e21_V_per_m2": 6.87, "asymmetry": 0.44, "isotope": "59Co", "quadrupole_coupling_size_MHz": 69.7, "highest_NQR_line_MHz": 14.6}, "Sn": {"Vzz_1e21_V_per_m2": 14.8, "asymmetry": 0.41}}}, "structure": {"cell": {"a": 7.352, "c": 3.363}, "sites": [["Sc", "3f", 0.3914, 0, 0], ["Co", "1a", 0, 0, 0], ["Co", "2d", "1/3", "2/3", 0.5], ["Sn", "3g", 0.724, 0, 0.5]], "relaxed_in": "r²SCAN", "starting_structure": "a calculated one from the Alexandria database"}, "ground_state": {"method": "r²SCAN", "program": "dft", "energy_above_hull_meV_per_atom": 41, "magnetic_order": "antiferromagnetic"}, "notes_on_the_results": {"notes": ["At Co1, Co2 and Sn, a coarser mesh of k-points may change the gradient by up to a quarter, or by 0.04 × 10²¹ V/m² where it is small.", "The gradients are those of the magnetic state, whose order, uneven filling of the orbitals or slight distortion can give a site a gradient or an asymmetry that the structure's symmetry forbids. Where it makes a site's atoms differ, the largest is given. Vzz runs from +1.18 to +1.21 at Sc and from +14.1 to +14.8 at Sn. An NQR line leaves out the hyperfine field of that order, which would split it.", "The remaining notes are on the crystal's structure and ground state.", "Another structure of this formula, one from the Materials Project in space group Pnma, lies 18 meV per atom below the crystal.", "In its magnetic order, a distortion shifts atoms by up to 0.03 Å, which is averaged out in the structure that is given."]}, "run_times": {"this_property": ["r²SCAN single point with electric field gradients, 2 runs (18 atoms, spin-polarised): 78 s (288 k-points) and 1.9 min (600 k-points) on 16 vCPUs (AMD EPYC)."]}}